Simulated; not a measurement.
{"series": "on α-cristobalite SiO₂(101) with 4.9 single silanols per nm²: first SiHCl₃ binds at O–H and loses Cl as HCl; and in this step HY replaces the grafted group's H with Y, releasing H₂", "what_changes": "the molecule HY", "about": "These values are gathered from the members' own records, and the series may have further members that aren't given here. A pair of members is compared in the methods that have both. The methods disagree on it if two put it in opposite orders, each by more than any stated margin, and it's otherwise too close to tell if one is within that margin. Signs are counted likewise. A percentage is null where the mean size is within the margin. Agreement between methods doesn't show that they're right.", "quantities": [{"quantity": "the barrier from the lowest earlier minimum on the surface to the saddle, in eV", "methods_and_checks": ["Plane-wave PAW DFT on slabs in VASP 6.6.1, with no zero-point terms. A learned potential proposed the structures, r²SCAN+rVV10 converged them, and any other method is a single point on those. This sort of step missed our check against measurements. Against 4 measured apparent activation energies, of silanes with silica's OH and of water with Al–CH₃, with zero-point terms added, r²SCAN+rVV10 was off by 0.27 eV on average (31% of their mean size), and too low in 2. On the same structures the error was 0.26 eV (30%) in HSE06-D3(BJ), 0.28 eV (33%) in rev-vdW-DF2, 0.48 eV (56%) in RPBE. Of 5 differences over 0.3 eV between those cases, r²SCAN+rVV10 had the right sign in 3, and was off by 0.45 eV (55%) on average. One reference was measured in supercritical CO₂, and one is our slope through two measured rates. No barrier of a metal precursor, or on a nitride, was checked. As a rough test of energies, one molecule's ligand exchanges in r²SCAN+rVV10 released this share of a whole cycle's measured heat, which includes the film's condensation: 72% for Al₂O₃. These checks, and any counts of repeated searches, are from calculations in our DFT code, another code. On our DFT code's structures for 81 cases, VASP's barriers and energies differed from that code's by a mean 0.016 eV in r²SCAN+rVV10 (1.4% of their mean size), by 0.009 eV or less in HSE06-D3(BJ) and RPBE (under 1%), and by 0.031 eV in rev-vdW-DF2 (3%). In the 38 quickest of 64 cases that were repeated whole, r²SCAN+rVV10's values differed by a median 0.013 eV (1%). But three of those searches ended with another path or site, and had values up to fourfold, or 1.5 eV, apart. RPBE has no dispersion term, so can put a state that dispersion binds, as it does a large adsorbed molecule, far too high. The methods' agreement is therefore also counted without it. A value “on a cluster” is a hybrid's on the slab, corrected to the named method on a cluster that is cut from it, and so isn't independent of that hybrid's."], "members": [{"member": "H₂O", "r²SCAN+rVV10": 1.22, "CCSD(T) on a cluster": 1.6, "HSE06-D3(BJ)": 1.37, "rev-vdW-DF2": 1.27, "RPBE": 1.64, "ωB97M-V on a cluster": 1.5}, {"member": "NH₃", "r²SCAN+rVV10": 1.44, "CCSD(T) on a cluster": 1.7, "HSE06-D3(BJ)": 1.5, "rev-vdW-DF2": 1.36, "RPBE": 1.34, "ωB97M-V on a cluster": 1.68}], "agreement": {"margin": 0.03, "all methods but CCSD(T) on a cluster and RPBE and ωB97M-V on a cluster": {"on_each_member's_sign": {"agree": 2, "disagree": 0}, "on_each_pair's_order": {"agree": 1, "disagree": 0}}, "all methods": {"on_each_member's_sign": {"agree": 2, "disagree": 0}, "on_each_pair's_order": {"agree": 0, "disagree": 1}}, "HSE06-D3(BJ) against r²SCAN+rVV10": {"on_each_member's_sign": {"agree": 2, "disagree": 0}, "on_each_pair's_order": {"agree": 1, "disagree": 0}, "mean_difference": 0.105, "mean_absolute_difference_as_percent_of_the_mean_size": 7.9, "mean_absolute_difference_in_changes_between_members_as_percent_of_their_mean_size": 40.9}, "rev-vdW-DF2 against r²SCAN+rVV10": {"on_each_member's_sign": {"agree": 2, "disagree": 0}, "on_each_pair's_order": {"agree": 1, "disagree": 0}, "mean_difference": -0.015, "mean_absolute_difference_as_percent_of_the_mean_size": 4.9, "mean_absolute_difference_in_changes_between_members_as_percent_of_their_mean_size": 59.1}, "CCSD(T) on a cluster against r²SCAN+rVV10": {"on_each_member's_sign": {"agree": 2, "disagree": 0}, "on_each_pair's_order": {"agree": 1, "disagree": 0}, "mean_difference": 0.32, "mean_absolute_difference_as_percent_of_the_mean_size": 24.1, "mean_absolute_difference_in_changes_between_members_as_percent_of_their_mean_size": 54.5}, "RPBE against r²SCAN+rVV10": {"on_each_member's_sign": {"agree": 2, "disagree": 0}, "on_each_pair's_order": {"agree": 0, "disagree": 1}, "mean_difference": 0.16, "mean_absolute_difference_as_percent_of_the_mean_size": 19.5, "mean_absolute_difference_in_changes_between_members_as_percent_of_their_mean_size": 236.4}, "ωB97M-V on a cluster against r²SCAN+rVV10": {"on_each_member's_sign": {"agree": 2, "disagree": 0}, "on_each_pair's_order": {"agree": 1, "disagree": 0}, "mean_difference": 0.26, "mean_absolute_difference_as_percent_of_the_mean_size": 19.5, "mean_absolute_difference_in_changes_between_members_as_percent_of_their_mean_size": 18.2}}}, {"quantity": "the largest rise on the whole way from the reactants to the products, any desorption included, in eV", "methods_and_checks": ["Plane-wave PAW DFT on slabs in VASP 6.6.1, with no zero-point terms. A learned potential proposed the structures, r²SCAN+rVV10 converged them, and any other method is a single point on those. This sort of step missed our check against measurements. Against 4 measured apparent activation energies, of silanes with silica's OH and of water with Al–CH₃, with zero-point terms added, r²SCAN+rVV10 was off by 0.27 eV on average (31% of their mean size), and too low in 2. On the same structures the error was 0.26 eV (30%) in HSE06-D3(BJ), 0.28 eV (33%) in rev-vdW-DF2, 0.48 eV (56%) in RPBE. Of 5 differences over 0.3 eV between those cases, r²SCAN+rVV10 had the right sign in 3, and was off by 0.45 eV (55%) on average. One reference was measured in supercritical CO₂, and one is our slope through two measured rates. No barrier of a metal precursor, or on a nitride, was checked. As a rough test of energies, one molecule's ligand exchanges in r²SCAN+rVV10 released this share of a whole cycle's measured heat, which includes the film's condensation: 72% for Al₂O₃. These checks, and any counts of repeated searches, are from calculations in our DFT code, another code. On our DFT code's structures for 81 cases, VASP's barriers and energies differed from that code's by a mean 0.016 eV in r²SCAN+rVV10 (1.4% of their mean size), by 0.009 eV or less in HSE06-D3(BJ) and RPBE (under 1%), and by 0.031 eV in rev-vdW-DF2 (3%). In the 38 quickest of 64 cases that were repeated whole, r²SCAN+rVV10's values differed by a median 0.013 eV (1%). But three of those searches ended with another path or site, and had values up to fourfold, or 1.5 eV, apart. RPBE has no dispersion term, so can put a state that dispersion binds, as it does a large adsorbed molecule, far too high. The methods' agreement is therefore also counted without it. A value “on a cluster” is a hybrid's on the slab, corrected to the named method on a cluster that is cut from it, and so isn't independent of that hybrid's."], "members": [{"member": "H₂O", "r²SCAN+rVV10": 1.22, "CCSD(T) on a cluster": 1.6, "HSE06-D3(BJ)": 1.37, "rev-vdW-DF2": 1.27, "RPBE": 1.64, "ωB97M-V on a cluster": 1.5}, {"member": "NH₃", "r²SCAN+rVV10": 1.44, "CCSD(T) on a cluster": 1.7, "HSE06-D3(BJ)": 1.5, "rev-vdW-DF2": 1.36, "RPBE": 1.34, "ωB97M-V on a cluster": 1.68}], "agreement": {"margin": 0.03, "all methods but CCSD(T) on a cluster and RPBE and ωB97M-V on a cluster": {"on_each_member's_sign": {"agree": 2, "disagree": 0}, "on_each_pair's_order": {"agree": 1, "disagree": 0}}, "all methods": {"on_each_member's_sign": {"agree": 2, "disagree": 0}, "on_each_pair's_order": {"agree": 0, "disagree": 1}}, "HSE06-D3(BJ) against r²SCAN+rVV10": {"on_each_member's_sign": {"agree": 2, "disagree": 0}, "on_each_pair's_order": {"agree": 1, "disagree": 0}, "mean_difference": 0.105, "mean_absolute_difference_as_percent_of_the_mean_size": 7.9, "mean_absolute_difference_in_changes_between_members_as_percent_of_their_mean_size": 40.9}, "rev-vdW-DF2 against r²SCAN+rVV10": {"on_each_member's_sign": {"agree": 2, "disagree": 0}, "on_each_pair's_order": {"agree": 1, "disagree": 0}, "mean_difference": -0.015, "mean_absolute_difference_as_percent_of_the_mean_size": 4.9, "mean_absolute_difference_in_changes_between_members_as_percent_of_their_mean_size": 59.1}, "CCSD(T) on a cluster against r²SCAN+rVV10": {"on_each_member's_sign": {"agree": 2, "disagree": 0}, "on_each_pair's_order": {"agree": 1, "disagree": 0}, "mean_difference": 0.32, "mean_absolute_difference_as_percent_of_the_mean_size": 24.1, "mean_absolute_difference_in_changes_between_members_as_percent_of_their_mean_size": 54.5}, "RPBE against r²SCAN+rVV10": {"on_each_member's_sign": {"agree": 2, "disagree": 0}, "on_each_pair's_order": {"agree": 0, "disagree": 1}, "mean_difference": 0.16, "mean_absolute_difference_as_percent_of_the_mean_size": 19.5, "mean_absolute_difference_in_changes_between_members_as_percent_of_their_mean_size": 236.4}, "ωB97M-V on a cluster against r²SCAN+rVV10": {"on_each_member's_sign": {"agree": 2, "disagree": 0}, "on_each_pair's_order": {"agree": 1, "disagree": 0}, "mean_difference": 0.26, "mean_absolute_difference_as_percent_of_the_mean_size": 19.5, "mean_absolute_difference_in_changes_between_members_as_percent_of_their_mean_size": 18.2}}}, {"quantity": "the saddle's energy from the gas, in eV", "methods_and_checks": ["Plane-wave PAW DFT on slabs in VASP 6.6.1, with no zero-point terms. A learned potential proposed the structures, r²SCAN+rVV10 converged them, and any other method is a single point on those. This sort of step missed our check against measurements. Against 4 measured apparent activation energies, of silanes with silica's OH and of water with Al–CH₃, with zero-point terms added, r²SCAN+rVV10 was off by 0.27 eV on average (31% of their mean size), and too low in 2. On the same structures the error was 0.26 eV (30%) in HSE06-D3(BJ), 0.28 eV (33%) in rev-vdW-DF2, 0.48 eV (56%) in RPBE. Of 5 differences over 0.3 eV between those cases, r²SCAN+rVV10 had the right sign in 3, and was off by 0.45 eV (55%) on average. One reference was measured in supercritical CO₂, and one is our slope through two measured rates. No barrier of a metal precursor, or on a nitride, was checked. As a rough test of energies, one molecule's ligand exchanges in r²SCAN+rVV10 released this share of a whole cycle's measured heat, which includes the film's condensation: 72% for Al₂O₃. These checks, and any counts of repeated searches, are from calculations in our DFT code, another code. On our DFT code's structures for 81 cases, VASP's barriers and energies differed from that code's by a mean 0.016 eV in r²SCAN+rVV10 (1.4% of their mean size), by 0.009 eV or less in HSE06-D3(BJ) and RPBE (under 1%), and by 0.031 eV in rev-vdW-DF2 (3%). In the 38 quickest of 64 cases that were repeated whole, r²SCAN+rVV10's values differed by a median 0.013 eV (1%). But three of those searches ended with another path or site, and had values up to fourfold, or 1.5 eV, apart. RPBE has no dispersion term, so can put a state that dispersion binds, as it does a large adsorbed molecule, far too high. The methods' agreement is therefore also counted without it. A value “on a cluster” is a hybrid's on the slab, corrected to the named method on a cluster that is cut from it, and so isn't independent of that hybrid's."], "members": [{"member": "H₂O", "r²SCAN+rVV10": 0.51, "CCSD(T) on a cluster": 0.92, "HSE06-D3(BJ)": 0.67, "rev-vdW-DF2": 0.6, "RPBE": 1.27, "ωB97M-V on a cluster": 0.81}, {"member": "NH₃", "r²SCAN+rVV10": 0.69, "CCSD(T) on a cluster": 1.08, "HSE06-D3(BJ)": 0.78, "rev-vdW-DF2": 0.69, "RPBE": 1.24, "ωB97M-V on a cluster": 0.99}], "agreement": {"margin": 0.03, "all methods but CCSD(T) on a cluster and RPBE and ωB97M-V on a cluster": {"on_each_member's_sign": {"agree": 2, "disagree": 0}, "on_each_pair's_order": {"agree": 1, "disagree": 0}}, "all methods": {"on_each_member's_sign": {"agree": 2, "disagree": 0}, "on_each_pair's_order": {"agree": 0, "disagree": 0, "too_close_to_tell": 1}}, "HSE06-D3(BJ) against r²SCAN+rVV10": {"on_each_member's_sign": {"agree": 2, "disagree": 0}, "on_each_pair's_order": {"agree": 1, "disagree": 0}, "mean_difference": 0.125, "mean_absolute_difference_as_percent_of_the_mean_size": 20.8, "mean_absolute_difference_in_changes_between_members_as_percent_of_their_mean_size": 38.9}, "rev-vdW-DF2 against r²SCAN+rVV10": {"on_each_member's_sign": {"agree": 2, "disagree": 0}, "on_each_pair's_order": {"agree": 1, "disagree": 0}, "mean_difference": 0.045, "mean_absolute_difference_as_percent_of_the_mean_size": 7.5, "mean_absolute_difference_in_changes_between_members_as_percent_of_their_mean_size": 50.0}, "CCSD(T) on a cluster against r²SCAN+rVV10": {"on_each_member's_sign": {"agree": 2, "disagree": 0}, "on_each_pair's_order": {"agree": 1, "disagree": 0}, "mean_difference": 0.4, "mean_absolute_difference_as_percent_of_the_mean_size": 66.7, "mean_absolute_difference_in_changes_between_members_as_percent_of_their_mean_size": 11.1}, "RPBE against r²SCAN+rVV10": {"on_each_member's_sign": {"agree": 2, "disagree": 0}, "on_each_pair's_order": {"agree": 0, "disagree": 0, "too_close_to_tell": 1}, "mean_difference": 0.655, "mean_absolute_difference_as_percent_of_the_mean_size": 109.2, "mean_absolute_difference_in_changes_between_members_as_percent_of_their_mean_size": 116.7}, "ωB97M-V on a cluster against r²SCAN+rVV10": {"on_each_member's_sign": {"agree": 2, "disagree": 0}, "on_each_pair's_order": {"agree": 1, "disagree": 0}, "mean_difference": 0.3, "mean_absolute_difference_as_percent_of_the_mean_size": 50.0, "mean_absolute_difference_in_changes_between_members_as_percent_of_their_mean_size": 0.0}}}, {"quantity": "the adsorption energy, in eV", "methods_and_checks": ["Plane-wave PAW DFT on slabs in VASP 6.6.1, with no zero-point terms. A learned potential proposed the structures, r²SCAN+rVV10 converged them, and any other method is a single point on those. This sort of step missed our check against measurements. Against 4 measured apparent activation energies, of silanes with silica's OH and of water with Al–CH₃, with zero-point terms added, r²SCAN+rVV10 was off by 0.27 eV on average (31% of their mean size), and too low in 2. On the same structures the error was 0.26 eV (30%) in HSE06-D3(BJ), 0.28 eV (33%) in rev-vdW-DF2, 0.48 eV (56%) in RPBE. Of 5 differences over 0.3 eV between those cases, r²SCAN+rVV10 had the right sign in 3, and was off by 0.45 eV (55%) on average. One reference was measured in supercritical CO₂, and one is our slope through two measured rates. No barrier of a metal precursor, or on a nitride, was checked. As a rough test of energies, one molecule's ligand exchanges in r²SCAN+rVV10 released this share of a whole cycle's measured heat, which includes the film's condensation: 72% for Al₂O₃. These checks, and any counts of repeated searches, are from calculations in our DFT code, another code. On our DFT code's structures for 81 cases, VASP's barriers and energies differed from that code's by a mean 0.016 eV in r²SCAN+rVV10 (1.4% of their mean size), by 0.009 eV or less in HSE06-D3(BJ) and RPBE (under 1%), and by 0.031 eV in rev-vdW-DF2 (3%). In the 38 quickest of 64 cases that were repeated whole, r²SCAN+rVV10's values differed by a median 0.013 eV (1%). But three of those searches ended with another path or site, and had values up to fourfold, or 1.5 eV, apart. RPBE has no dispersion term, so can put a state that dispersion binds, as it does a large adsorbed molecule, far too high. The methods' agreement is therefore also counted without it. A value “on a cluster” is a hybrid's on the slab, corrected to the named method on a cluster that is cut from it, and so isn't independent of that hybrid's."], "members": [{"member": "H₂O", "r²SCAN+rVV10": -0.72, "CCSD(T) on a cluster": -0.68, "HSE06-D3(BJ)": -0.71, "rev-vdW-DF2": -0.66, "RPBE": -0.37, "ωB97M-V on a cluster": -0.7}, {"member": "NH₃", "r²SCAN+rVV10": -0.75, "CCSD(T) on a cluster": -0.63, "HSE06-D3(BJ)": -0.72, "rev-vdW-DF2": -0.66, "RPBE": -0.1, "ωB97M-V on a cluster": -0.69}], "agreement": {"margin": 0.03, "all methods but CCSD(T) on a cluster and RPBE and ωB97M-V on a cluster": {"on_each_member's_sign": {"agree": 2, "disagree": 0}, "on_each_pair's_order": {"agree": 0, "disagree": 0, "too_close_to_tell": 1}}, "all methods": {"on_each_member's_sign": {"agree": 2, "disagree": 0}, "on_each_pair's_order": {"agree": 0, "disagree": 0, "too_close_to_tell": 1}}, "HSE06-D3(BJ) against r²SCAN+rVV10": {"on_each_member's_sign": {"agree": 2, "disagree": 0}, "on_each_pair's_order": {"agree": 0, "disagree": 0, "too_close_to_tell": 1}, "mean_difference": 0.02, "mean_absolute_difference_as_percent_of_the_mean_size": 2.7, "mean_absolute_difference_in_changes_between_members_as_percent_of_their_mean_size": 66.7}, "rev-vdW-DF2 against r²SCAN+rVV10": {"on_each_member's_sign": {"agree": 2, "disagree": 0}, "on_each_pair's_order": {"agree": 0, "disagree": 0, "too_close_to_tell": 1}, "mean_difference": 0.075, "mean_absolute_difference_as_percent_of_the_mean_size": 10.2, "mean_absolute_difference_in_changes_between_members_as_percent_of_their_mean_size": 100.0}, "CCSD(T) on a cluster against r²SCAN+rVV10": {"on_each_member's_sign": {"agree": 2, "disagree": 0}, "on_each_pair's_order": {"agree": 0, "disagree": 0, "too_close_to_tell": 1}, "mean_difference": 0.08, "mean_absolute_difference_as_percent_of_the_mean_size": 10.9, "mean_absolute_difference_in_changes_between_members_as_percent_of_their_mean_size": 266.7}, "RPBE against r²SCAN+rVV10": {"on_each_member's_sign": {"agree": 2, "disagree": 0}, "on_each_pair's_order": {"agree": 0, "disagree": 0, "too_close_to_tell": 1}, "mean_difference": 0.5, "mean_absolute_difference_as_percent_of_the_mean_size": 68.0, "mean_absolute_difference_in_changes_between_members_as_percent_of_their_mean_size": 1000.0}, "ωB97M-V on a cluster against r²SCAN+rVV10": {"on_each_member's_sign": {"agree": 2, "disagree": 0}, "on_each_pair's_order": {"agree": 0, "disagree": 0, "too_close_to_tell": 1}, "mean_difference": 0.04, "mean_absolute_difference_as_percent_of_the_mean_size": 5.4, "mean_absolute_difference_in_changes_between_members_as_percent_of_their_mean_size": 133.3}}}, {"quantity": "the reaction energy, in eV", "methods_and_checks": ["Plane-wave PAW DFT on slabs in VASP 6.6.1, with no zero-point terms. A learned potential proposed the structures, r²SCAN+rVV10 converged them, and any other method is a single point on those. This sort of step missed our check against measurements. Against 4 measured apparent activation energies, of silanes with silica's OH and of water with Al–CH₃, with zero-point terms added, r²SCAN+rVV10 was off by 0.27 eV on average (31% of their mean size), and too low in 2. On the same structures the error was 0.26 eV (30%) in HSE06-D3(BJ), 0.28 eV (33%) in rev-vdW-DF2, 0.48 eV (56%) in RPBE. Of 5 differences over 0.3 eV between those cases, r²SCAN+rVV10 had the right sign in 3, and was off by 0.45 eV (55%) on average. One reference was measured in supercritical CO₂, and one is our slope through two measured rates. No barrier of a metal precursor, or on a nitride, was checked. As a rough test of energies, one molecule's ligand exchanges in r²SCAN+rVV10 released this share of a whole cycle's measured heat, which includes the film's condensation: 72% for Al₂O₃. These checks, and any counts of repeated searches, are from calculations in our DFT code, another code. On our DFT code's structures for 81 cases, VASP's barriers and energies differed from that code's by a mean 0.016 eV in r²SCAN+rVV10 (1.4% of their mean size), by 0.009 eV or less in HSE06-D3(BJ) and RPBE (under 1%), and by 0.031 eV in rev-vdW-DF2 (3%). In the 38 quickest of 64 cases that were repeated whole, r²SCAN+rVV10's values differed by a median 0.013 eV (1%). But three of those searches ended with another path or site, and had values up to fourfold, or 1.5 eV, apart. RPBE has no dispersion term, so can put a state that dispersion binds, as it does a large adsorbed molecule, far too high. The methods' agreement is therefore also counted without it. A value “on a cluster” is a hybrid's on the slab, corrected to the named method on a cluster that is cut from it, and so isn't independent of that hybrid's."], "members": [{"member": "H₂O", "r²SCAN+rVV10": -1.33, "HSE06-D3(BJ)": -1.15, "rev-vdW-DF2": -1.21, "RPBE": -0.94}, {"member": "NH₃", "r²SCAN+rVV10": -0.9, "HSE06-D3(BJ)": -0.8, "rev-vdW-DF2": -0.85, "RPBE": -0.57}], "agreement": {"margin": 0.03, "all methods but RPBE": {"on_each_member's_sign": {"agree": 2, "disagree": 0}, "on_each_pair's_order": {"agree": 1, "disagree": 0}}, "all methods": {"on_each_member's_sign": {"agree": 2, "disagree": 0}, "on_each_pair's_order": {"agree": 1, "disagree": 0}}, "HSE06-D3(BJ) against r²SCAN+rVV10": {"on_each_member's_sign": {"agree": 2, "disagree": 0}, "on_each_pair's_order": {"agree": 1, "disagree": 0}, "mean_difference": 0.14, "mean_absolute_difference_as_percent_of_the_mean_size": 12.6, "mean_absolute_difference_in_changes_between_members_as_percent_of_their_mean_size": 18.6}, "rev-vdW-DF2 against r²SCAN+rVV10": {"on_each_member's_sign": {"agree": 2, "disagree": 0}, "on_each_pair's_order": {"agree": 1, "disagree": 0}, "mean_difference": 0.085, "mean_absolute_difference_as_percent_of_the_mean_size": 7.6, "mean_absolute_difference_in_changes_between_members_as_percent_of_their_mean_size": 16.3}, "RPBE against r²SCAN+rVV10": {"on_each_member's_sign": {"agree": 2, "disagree": 0}, "on_each_pair's_order": {"agree": 1, "disagree": 0}, "mean_difference": 0.36, "mean_absolute_difference_as_percent_of_the_mean_size": 32.3, "mean_absolute_difference_in_changes_between_members_as_percent_of_their_mean_size": 14.0}}}]}